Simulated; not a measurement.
{"formula": "HPTeO5", "space_group": "P-1", "property": "relaxed structure and formation energy", "method": {"name": "r²SCAN", "program": "dft", "known_error": "On oxides and halides in our tests, it missed measured formation enthalpies by 0.07 eV per atom and volumes by 1% on average. Its competing phases and elements may have used any of our builds. Put on one zero, their energies agreed within 0.13 meV per atom in nine of ten, but about one magnetic run in fifty ended in another state."}, "notes": ["The values with spin–orbit coupling rest on a further run, with no atom moved. All the others leave it out.", "The hull is built from a list of measured and predicted phases of these elements, in the same method. Most of those were relaxed by a learned potential and then loosely by DFT, which in a few left the potential's cell as it was.", "A label such as Te1 counts that element's sites, in the structure's order.", "Our list of phases has no other structure of this formula, so none was compared.", "The relaxed crystal is itself among the listed phases, one from the Materials Project.", "The gap in r²SCAN is typically 20 to 30% too narrow, by our tests.", "With spin–orbit coupling a gap in r²SCAN is usually too narrow, so it needn't be nearer the real one than the gap without."], "values": {"formation_energy_eV_per_atom": -1.516, "energy_above_hull_meV_per_atom": 107, "cohesive_energy_eV_per_atom": 4.29, "band_gap_eV": 1.94, "gap_is_direct": false, "least_direct_gap_eV": 2.13, "density_g_per_cm3": 3.88, "volume_Å3_per_atom": 12.83, "magnetic_order": "none", "formation_energy_with_spin_orbit_eV_per_atom": -1.506, "band_gap_with_spin_orbit_eV": 1.82, "least_direct_gap_with_spin_orbit_eV": 2.02, "dimensions_of_bonding": 3, "is_polar": false, "nearest_neighbours_Å": {"H–O": 0.99, "P–O": 1.53, "Te–O": 2.14}, "neighbours": {"H": "1 O at 0.99 Å, facing 1 O at 1.83 Å (O–H···O 158°)", "P": "4 O (1 at 1.53, 2 at 1.54 and 1 at 1.56 Å)", "Te1 and Te2": "6 O at 2.14 to 2.21 Å [TeO₆ octahedron, angles 84 to 96°]", "O1": "1 H at 0.99 Å and 2 Te at 2.20 and 2.21 Å (Te–O–Te 131°)", "O2, O3, O4 and O5": "1 P at 1.53 to 1.56 Å and 1 Te at 2.14 to 2.19 Å (P–O–Te 130 to 138°)"}, "lowest_mixture_of_other_formulas": [{"formula": "P2Te2O9", "space_group": "Cc", "share_of_atoms": 0.406, "formation_energy_eV_per_atom": -1.753, "structure_is_from": "the Materials Project"}, {"formula": "(H3PO4)2·H2O", "space_group": "P2_1/c", "share_of_atoms": 0.297, "formation_energy_eV_per_atom": -1.527, "structure_is_from": "the Materials Project"}, {"formula": "P2Te4O13", "space_group": "P2_1/c", "share_of_atoms": 0.297, "formation_energy_eV_per_atom": -1.542, "structure_is_from": "the Materials Project"}], "energy_above_that_mixture_meV_per_atom": 107}, "structure": {"cell": {"a": 5.407, "b": 5.437, "c": 7.773, "alpha": 106.03, "beta": 107.14, "gamma": 96.37}, "sites": [["H", "2i", 0.1546, 0.5209, 0.1879], ["P", "2i", 0.4024, 0.0808, 0.7409], ["Te", "1a", 0, 0, 0], ["Te", "1h", 0.5, 0.5, 0.5], ["O", "2i", 0.15, 0.3723, 0.2371], ["O", "2i", 0.265, 0.1716, 0.8878], ["O", "2i", 0.2916, 0.8233, 0.1591], ["O", "2i", 0.3162, 0.2048, 0.5831], ["O", "2i", 0.3298, 0.7815, 0.6575]], "relaxed_in": "r²SCAN", "before_relaxation": {"source": "a calculated one from the Alexandria database", "space_group": "P-1", "cell": {"a": 5.48, "b": 5.487, "c": 7.874, "alpha": 105.65, "beta": 107.31, "gamma": 97.35}, "sites": [["H", "2i", 0.1679, 0.5242, 0.186], ["P", "2i", 0.4034, 0.077, 0.7398], ["Te", "1a", 0, 0, 0], ["Te", "1h", 0.5, 0.5, 0.5], ["O", "2i", 0.1546, 0.3734, 0.2343], ["O", "2i", 0.2657, 0.1612, 0.8851], ["O", "2i", 0.2901, 0.8222, 0.1583], ["O", "2i", 0.3181, 0.206, 0.5856], ["O", "2i", 0.3291, 0.7779, 0.653]]}}, "notes_on_the_results": {"notes": ["DFT reaches this structure both by itself and after a learned potential has taken the relaxation's first steps. No distortion of lower symmetry was looked for, except any that an order of spins or orbitals brings, so the crystal may be unstable against one.", "Through its 4 O, P shares corners with 4 Te. Through its 6 O, each Te shares corners with 4 P and 2 Te (Te–O–Te 131°).", "The formation energy is relative to H₂ molecules, black P (measured enthalpies usually start from red P or else from white P, which lies higher), trigonal Te and O₂ molecules.", "No moments survive from a start with parallel spins.", "The band gap is indirect, from the zone-boundary point k = (0.5, −0.5, 0) to the zone-boundary point k = (0, 0.5, −0.5). The least direct gap lies at the zone-boundary point k = (0.5, −0.5, 0). Here k is in the reciprocal axes of the conventional cell."]}, "run_times": {"relaxation_and_ground_state": ["The learned potential PET-MAD, first guess at the structure, which DFT may not use (16 atoms): 12 s on 4 vCPUs (Intel Xeon).", "r²SCAN single point, 3 runs (16 atoms): from 7 s (60 k-points, spin-polarised) to 11 s (225 k-points) on 16 vCPUs (Intel Xeon), summing to 27 s.", "r²SCAN single point (16 atoms, 40 k-points): 8 s on 4 vCPUs (Intel Xeon).", "r²SCAN relaxation, 2 runs (16 atoms): 12 s (36 k-points, 6 steps) and 13 s (60 k-points, 8 steps) on 16 vCPUs (Intel Xeon).", "r²SCAN single point with band energies, 2 runs (16 atoms, 60 k-points): 8 s (bands at 75 k-points) and 12 s (bands at 191 k-points) on 16 vCPUs (Intel Xeon).", "r²SCAN+SOC single point with band energies, 2 runs (16 atoms, 40 k-points): 11 s (bands at 14 k-points) and 13 s (with a search for the band edges over many further k-points) on 16 vCPUs (Intel Xeon).", "Together these used 27 vCPU-minutes."]}}